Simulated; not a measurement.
{"formula": "Pb2PdF6", "space_group": "Cmce", "property": "relaxed structure and formation energy", "method": {"name": "r²SCAN", "program": "dft", "known_error": "On oxides and halides in our tests, it missed measured formation enthalpies by 0.07 eV per atom and volumes by 1% on average. Its competing phases and elements may have used any of our builds. Put on one zero, their energies agreed within 0.13 meV per atom in nine of ten, but about one magnetic run in fifty ended in another state."}, "notes": ["A learned potential took the relaxation's first steps, and DFT finished it. No distortion of lower symmetry was looked for, except any that an order of spins or orbitals brings, so the crystal may be unstable against one.", "The values with spin–orbit coupling rest on a further run, with no atom moved. All the others leave it out. In our tests on four compounds of Pb, formation energies lay 0.12 eV per atom below measured enthalpies on average without the coupling, and 0.03 below with it.", "The hull is built from a list of measured and predicted phases of these elements, in the same method. Most of those were relaxed by a learned potential and then loosely by DFT, which in a few left the potential's cell as it was.", "In our tests the cohesive energies of 22 transition metals missed by 0.4 eV per atom on average, and a compound carries its elements' errors in proportion.", "Without spin–orbit coupling, which lowers free atoms of Tl, Pb, Bi and Po, the cohesive energy is too high.", "A label such as F1 counts that element's sites, in the structure's order.", "The formation energy is relative to fcc Pb, fcc Pd (ferromagnetic in r²SCAN, unlike the real metal; the moments lower that metal by about 10 meV per Pd atom) and F₂ molecules.", "Our list of phases has no other structure of this formula, so none was compared.", "The relaxed crystal is itself among the listed phases, one from the Materials Project.", "In our tests on compounds of Rh, Ir, Pd, Pt or Au with oxygen or a halogen, the gap in r²SCAN was typically 30 to 50% narrower than HSE06's, which may itself be too wide.", "With spin–orbit coupling a gap in r²SCAN is usually too narrow, so it needn't be nearer the real one than the gap without."], "values": {"formation_energy_eV_per_atom": -2.185, "energy_above_hull_meV_per_atom": 0, "cohesive_energy_eV_per_atom": 3.85, "band_gap_eV": 1.78, "gap_is_direct": true, "least_direct_gap_eV": 1.78, "density_g_per_cm3": 7.21, "volume_Å3_per_atom": 16.25, "magnetic_order": "none", "formation_energy_with_spin_orbit_eV_per_atom": -2.099, "band_gap_with_spin_orbit_eV": 1.68, "least_direct_gap_with_spin_orbit_eV": 1.68, "dimensions_of_bonding": 3, "is_polar": false, "nearest_neighbours_Å": {"Pd–F": 1.98, "Pb–F": 2.52}, "neighbours": {"Pb": "8 F at 2.52 to 2.59 Å", "Pd": "4 F at 1.98 Å [PdF₄ square]", "F1": "4 Pb (2 at 2.52 and 2 at 2.59 Å)", "F2": "1 Pd at 1.98 Å and 2 Pb at 2.55 and 2.56 Å"}, "lowest_mixture_of_other_formulas": [{"formula": "PbPdF4", "space_group": "I4/mcm", "share_of_atoms": 0.667, "formation_energy_eV_per_atom": -1.995, "structure_is_from": "the Materials Project"}, {"formula": "PbF2", "space_group": "Fm-3m", "share_of_atoms": 0.333, "formation_energy_eV_per_atom": -2.557, "structure_is_from": "the Materials Project"}], "energy_above_that_mixture_meV_per_atom": -2}, "structure": {"cell": {"a": 16.734, "b": 5.92, "c": 5.906}, "sites": [["Pb", "8d", 0.3378, 0, 0], ["Pd", "4a", 0, 0, 0], ["F", "8e", 0.25, 0.2395, 0.25], ["F", "16g", 0.085, 0.1648, 0.8344]], "relaxed_in": "r²SCAN", "before_relaxation": {"source": "a calculated one from the Materials Project", "space_group": "Cmce", "cell": {"a": 16.748, "b": 5.909, "c": 5.9}, "sites": [["Pb", "8d", 0.3377, 0, 0], ["Pd", "4a", 0, 0, 0], ["F", "8e", 0.25, 0.2422, 0.25], ["F", "16g", 0.0849, 0.1655, 0.8337]]}}, "notes_on_the_results": {"notes": ["Through its 8 F, Pb shares edges with 8 Pb, and corners with 4 Pd. Through its 4 F, Pd shares corners with 8 Pb.", "No moments survive from a start with parallel spins.", "The band gap is direct, at Γ."]}, "run_times": {"relaxation_and_ground_state": ["r²SCAN single point, 2 runs (18 atoms): 5 s (24 k-points) and 16 s (36 k-points, spin-polarised) on 4 vCPUs (Intel Xeon 6975P-C).", "r²SCAN relaxation (18 atoms, 36 k-points, 6 steps): 20 s on 4 vCPUs (Intel Xeon 6975P-C).", "r²SCAN relaxation (18 atoms, 160 k-points, 2 steps): 6 s on 16 vCPUs (AMD EPYC).", "r²SCAN single point with band energies, 2 runs (18 atoms, 36 k-points): 13 s (bands at 8 k-points) and 34 s (bands at 63 k-points) on 4 vCPUs (Intel Xeon 6975P-C).", "r²SCAN+SOC single point with band energies (18 atoms, 24 k-points, bands at 10 k-points): 29 s on 4 vCPUs (Intel Xeon 6975P-C).", "r²SCAN+SOC single point with band energies (18 atoms, 24 k-points, with a search for the band edges over many further k-points): 15 s on 16 vCPUs (AMD EPYC).", "Together these used 13 vCPU-minutes."]}}